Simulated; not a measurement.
{"formula": "YZr2Ti2", "space_group": "P4/mbm", "property": "a calculation that gave no result", "of": {"calculation": "magnetocrystalline anisotropy", "settings": {"functional": "r2SCAN", "self-consistent": false}}, "method": {"name": "magnetocrystalline anisotropy, for the crystal as relaxed in r²SCAN", "program": "dft"}, "caution": "The crystal's structure or ground state is in some doubt; see the notes after the results.", "structure": {"cell": {"a": 8.207, "c": 3.393}, "sites": [["Y", "2a", 0, 0, 0], ["Zr", "4h", 0.168, 0.668, 0.5], ["Ti", "4g", 0.3784, 0.8784, 0]], "relaxed_in": "r²SCAN", "starting_structure": "a calculated one from the Alexandria database"}, "ground_state": {"method": "r²SCAN", "program": "dft", "energy_above_hull_meV_per_atom": 120, "magnetic_order": "antiferromagnetic"}, "notes_on_the_results": {"notes": ["The anisotropy is not settled, since the spins' response to spin–orbit coupling could not be solved.", "The remaining notes are on the crystal's structure and ground state.", "DFT often gives a metal weak moments that the real one lacks, so this one's may not be real."]}, "run_times": {"this_calculation": ["r²SCAN single point with force-theorem magnetic anisotropy, stopped by an error (10 atoms, 275 k-points, spin-polarised): 98 s on 16 vCPUs (Intel Xeon)."]}}